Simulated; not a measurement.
{"material": "amorphous Zn₄₆Ga₃₂Sn₂₂ oxide", "family": "amorphous oxide semiconductors", "design": {"base": "Zn", "second": "Sn", "second_percent": 22, "third": "Ga", "third_percent": 32, "fourth": null, "fourth_percent": 0}, "nominal_atomic_percent": {"Ga": 13.45, "O": 57.98, "Sn": 9.24, "Zn": 19.33}, "method": "One cell of this glass, which learned potentials quenched from the melt and DFT then relaxed. One cell's values scatter about the glass's. Springs kept the hot anions from pairing. So fast a quench leaves more disorder than a real glass has, and the composition may really crystallise or unmix. VASP then calculated the cells in r²SCAN+rVV10 at one k-point, without spin. A cell counts as relaxed if no force is over 0.15 eV/Å. A learned potential proposes how the ions follow a strain or a field, and directions in which it slides are pinned. That can leave one cell's modulus a fifth too high. The moduli are Voigt's averages, an upper bound. Neighbours are counted within 1.32 times the cation's usual distance to its three nearest anions, and their means are over the cations. The mean bond length averages each kind of bond's median. The formation energy is from the elements' crystals and molecules, whose runs had their own cutoff and k-meshes, with no correction. The electrons' responses are plain r²SCAN's. ε∞ is from our DFT code, by perturbation theory on a 3×3×3 mesh, with the cells as VASP had relaxed them. The ions' part of κ is VASP's, with Born charges from a finite field at one k-point. The spectrum is VASP's, of independent electrons on a 3×3×3 mesh, with the empty bands raised by HSE06's shift. Tauc's line is fitted where α is 30,000 to 200,000 per cm, and no gap is given where it ends well below the cells' lowest transitions. The index is at 633 nm, from our DFT code's ε∞, with that spectrum's dispersion.", "check_against_measurements": {"summary": "Against measurements on dense films and bulk glasses of oxides and oxynitrides, this method's mean error, and its root-mean-square error in a change, were: density 1% low and 5% (45 cases); Young's modulus 18% low and 21% (29 cases); index 1% high and 3% (34 cases); dielectric constant κ 3% low and 37% (76 cases); Tauc gap 13% low and 23% (31 cases, and 1 with no value). Over amorphous materials of all sorts, they were 1% high and 2% for 50 bond lengths, and 1% high and 13% for 53 coordination numbers. No formation energy or thermal conductivity was compared. Those cases had ε∞ from VASP's finite field at one k-point, so the index and κ with our DFT code's ε∞ haven't been compared with measurements.", "properties": {"density": {"bar": "met", "least_change_taken_as_resolved": "12%"}, "Young's modulus": {"bar": "missed, with an error in a change of 21% (23% among films), against a bar of 11% and 64% for predicting no change", "least_change_taken_as_resolved": "26%"}, "refractive index": {"bar": "missed, with an error in a change of 4.1% among films, against a bar of 3.5% and 19% for predicting no change", "least_change_taken_as_resolved": "7%"}, "dielectric constant κ": {"bar": "missed, with an error in a change of 37% (45% among films), against a bar of 15% and 90% for predicting no change", "least_change_taken_as_resolved": "57%"}, "mean bond length": {"bar": "missed, with an error in a change of 2.7% among films, against a bar of 2% and 22% for predicting no change", "least_change_taken_as_resolved": "4%"}, "mean coordination number": {"bar": "missed, with an error in a change of 13% (15% among films), against a bar of 10% and 69% for predicting no change", "least_change_taken_as_resolved": "17%"}}}, "atoms_in_the_cell": {"Ga": 12, "O": 57, "Sn": 10, "Zn": 19}, "density_g_per_cm3": 5.749, "youngs_modulus_gpa": 102.39, "mean_coordination": 4.61, "mean_bond_length_angstrom": 1.981, "formation_energy_ev_per_atom": -1.758, "static_dielectric_constant": 13.798, "refractive_index": 2.041, "bulk_modulus_gpa": 102.668, "shear_modulus_gpa": 38.383, "electronic_dielectric_constant": 3.987, "hse06_gap_between_levels_at_gamma_ev": 2.786, "failures": [], "structure_from_the_learned_potential": {"cubic_cell_side_angstrom": 10.667, "positions_angstrom": {"Ga": [[10.615, 4.768, 6.256], [0.571, 4.151, 0.728], [2.295, 8.681, 3.107], [5.028, 8.581, 4.904], [6.759, 4.695, 1.24], [9.256, 1.482, 0.707], [7.687, 7.087, 4.684], [9.035, 7.028, 1.313], [3.543, 3.129, 6.67], [5.629, 3.714, 8.781], [5.94, 9.29, 7.663], [3.485, 0.265, 5.113]], "O": [[4.491, 9.66, 8.747], [10.618, 7.644, 0.333], [0.984, 1.697, 4.676], [4.126, 6.94, 4.54], [4.828, 7.093, 10.021], [3.703, 9.701, 3.754], [7.268, 10.595, 7.244], [7.739, 3.791, 2.495], [7.972, 0.895, 10.202], [9.88, 5.342, 1.323], [3.093, 10.315, 0.734], [1.479, 7.568, 4.398], [10.086, 8.737, 8.227], [3.589, 2.096, 5.058], [4.994, 4.756, 1.596], [5.759, 9.845, 0.949], [10.24, 3.827, 7.763], [0.019, 0.344, 0.321], [6.962, 4.109, 10.149], [3.891, 4.39, 9.349], [6.809, 5.541, 5.11], [9.722, 3.108, 10.606], [8.5, 8.887, 1.269], [7.14, 8.555, 8.994], [1.761, 2.824, 10.485], [0.681, 6.324, 6.968], [6.086, 5.45, 8.058], [3.28, 7.543, 7.062], [5.984, 7.928, 6.429], [6.69, 2.517, 4.981], [8.78, 6.107, 9.062], [3.637, 4.986, 6.657], [2.225, 5.028, 1.328], [7.292, 6.457, 0.795], [0.638, 9.559, 2.978], [8.994, 1.098, 2.501], [0.338, 3.423, 2.582], [3.081, 7.635, 1.802], [6.548, 8.342, 3.876], [1.913, 2.55, 7.26], [4.797, 2.193, 10.647], [9.952, 1.062, 7.946], [9.294, 4.254, 5.094], [2.206, 10.221, 6.245], [1.324, 4.68, 5.007], [5.049, 2.502, 7.485], [5.665, 1.405, 2.895], [3.65, 4.362, 3.85], [8.862, 6.631, 3.224], [5.02, 10.286, 5.904], [7.566, 3.16, 7.82], [3.08, 2.261, 2.144], [1.641, 0.045, 8.71], [2.046, 7.674, 9.334], [10.128, 10.376, 5.531], [8.968, 7.882, 5.672], [0.798, 5.266, 9.721]], "Sn": [[6.728, 6.682, 9.494], [2.453, 6.329, 5.638], [4.559, 0.819, 1.4], [9.436, 4.652, 3.15], [0.067, 6.98, 8.882], [0.752, 0.957, 6.626], [2.715, 9.197, 8.031], [2.039, 3.16, 3.718], [8.796, 4.094, 9.128], [3.558, 3.672, 0.567]], "Zn": [[8.087, 1.327, 8.311], [3.895, 5.993, 2.731], [6.886, 9.104, 2.282], [6.104, 1.247, 6.287], [1.8, 6.818, 0.559], [4.217, 8.729, 0.168], [1.908, 0.884, 10.515], [10.404, 0.553, 3.713], [8.833, 9.428, 6.813], [5.371, 6.036, 6.292], [10.449, 9.374, 1.287], [7.486, 1.921, 3.293], [7.52, 3.967, 5.956], [10.415, 10.305, 9.203], [5.054, 3.038, 3.863], [1.342, 3.626, 8.736], [7.392, 9.786, 10.428], [3.599, 6.258, 8.728], [10.533, 8.498, 4.793]]}}, "structure_relaxed_by_dft": {"cubic_cell_side_angstrom": 10.646, "positions_angstrom": {"Ga": [[10.599, 4.763, 6.238], [0.57, 4.143, 0.726], [2.299, 8.679, 3.076], [5.022, 8.568, 4.895], [6.748, 4.693, 1.25], [9.226, 1.484, 0.711], [7.672, 7.07, 4.692], [9.016, 7.021, 1.309], [3.536, 3.126, 6.663], [5.62, 3.679, 8.779], [5.917, 9.267, 7.645], [3.461, 0.266, 5.099]], "O": [[4.481, 9.644, 8.751], [10.609, 7.628, 0.333], [0.995, 1.692, 4.665], [4.122, 6.931, 4.52], [4.813, 7.064, 9.982], [3.712, 9.702, 3.723], [7.252, 10.565, 7.219], [7.73, 3.772, 2.495], [7.94, 0.901, 10.181], [9.841, 5.323, 1.304], [3.067, 10.283, 0.756], [1.48, 7.562, 4.372], [10.079, 8.731, 8.21], [3.593, 2.098, 5.048], [4.979, 4.739, 1.601], [5.741, 9.819, 0.952], [10.215, 3.828, 7.749], [0.016, 0.352, 0.326], [6.953, 4.099, 10.14], [3.877, 4.369, 9.329], [6.786, 5.51, 5.078], [9.71, 3.098, 10.576], [8.49, 8.883, 1.258], [7.138, 8.533, 8.966], [1.759, 2.82, 10.466], [0.694, 6.318, 6.955], [6.079, 5.42, 8.032], [3.283, 7.555, 7.024], [5.998, 7.889, 6.416], [6.678, 2.51, 4.98], [8.768, 6.098, 9.034], [3.615, 4.989, 6.663], [2.222, 5.016, 1.349], [7.266, 6.458, 0.791], [0.637, 9.556, 2.976], [8.965, 1.085, 2.503], [0.334, 3.405, 2.577], [3.096, 7.627, 1.778], [6.554, 8.345, 3.877], [1.893, 2.554, 7.23], [4.803, 2.181, 10.638], [9.933, 1.084, 7.945], [9.275, 4.227, 5.084], [2.182, 10.196, 6.232], [1.32, 4.686, 4.977], [5.03, 2.469, 7.482], [5.644, 1.403, 2.905], [3.649, 4.363, 3.859], [8.856, 6.619, 3.224], [4.985, 10.248, 5.923], [7.545, 3.147, 7.811], [3.063, 2.251, 2.136], [1.64, 0.061, 8.695], [2.047, 7.664, 9.306], [10.09, 10.366, 5.52], [8.976, 7.837, 5.682], [0.818, 5.263, 9.703]], "Sn": [[6.711, 6.663, 9.463], [2.447, 6.33, 5.615], [4.54, 0.804, 1.415], [9.423, 4.641, 3.145], [0.072, 6.971, 8.862], [0.739, 0.958, 6.615], [2.709, 9.189, 8.019], [2.043, 3.157, 3.709], [8.776, 4.087, 9.112], [3.551, 3.66, 0.565]], "Zn": [[8.062, 1.313, 8.287], [3.888, 5.983, 2.717], [6.895, 9.118, 2.288], [6.078, 1.235, 6.269], [1.811, 6.797, 0.548], [4.205, 8.693, 0.178], [1.901, 0.884, 10.502], [10.381, 0.566, 3.704], [8.803, 9.387, 6.8], [5.354, 6.011, 6.266], [10.435, 9.356, 1.284], [7.465, 1.906, 3.297], [7.508, 3.957, 5.965], [10.389, 10.299, 9.193], [5.067, 3.06, 3.866], [1.338, 3.615, 8.718], [7.365, 9.765, 10.401], [3.592, 6.234, 8.675], [10.519, 8.505, 4.778]]}}, "run_times": ["r²SCAN response to a field in our DFT code, 4 runs (98 to 102 atoms): 26 to 32 s each on one H100."]}